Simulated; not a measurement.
{"formula": "La2TeF4", "space_group": "R-3m", "property": "orbital make-up of the electronic states", "method": {"name": "r²SCAN, with Löwdin's projections of the states", "program": "our DFT code", "known_error": "In our tests on 61 crystals, our DFT code and VASP agreed within 0.05 eV on a centre and 1 point on a share nine times in ten, but another choice of orbitals often changes a share by 10 to 60% of itself, and typically moves a centre by 0.1 eV, or by 0.3 for an early metal's d and 0.7 for a metal's p."}, "notes": ["Our DFT code projects the states on free atoms' orbitals, made orthogonal by Löwdin's method, and our own script averages over energy, so counts and shares are approximate.", "A shell's centre is the mean energy of the middle 80% of its filled states, over all its element's atoms, and its marks are the means around their 10% and 90% points. Its count includes its share of the bonds, so a formally empty shell has one too.", "What a shell has below the lowest energy that is counted, as in the 2s bands of N, O and F, is left out, so its count can be short.", "Energies are from the valence-band top, and states are counted down to −12 eV, or −17 for Te 5s. A shell may have gaps between its marks, so its centre is a mean and needn't be a level. Weight in a distant band can pull a mark far out, and the centre too.", "The shares of the highest filled and the lowest empty state are means over any states that are degenerate with them. Those within 0.3 eV can differ, since a flatter band nearby can outweigh that state.", "The rest of the states lies in shells that aren't named, such as most elements' outer s, or in no orbital, as between the atoms. Most metals' empty p shells aren't projected on, so their neighbours' counts and shares take in part of that weight.", "The d shell of La is wide enough to take in part of the neighbours' states, so its weight in the filled states can be too high.", "The f shell of La is empty in the free atom, so its count is mixed in from other states, and its weight in the filled states depends much on the projection.", "r²SCAN puts the empty f levels of La too low, so their share of the lowest empty states can be too high.", "These states are calculated without spin–orbit coupling, which would split Te 5p.", "The remaining notes are on the crystal's structure and ground state.", "The gap of a halide in r²SCAN is typically 25 to 35% too narrow, by our tests.", "With spin–orbit coupling a gap in r²SCAN is usually too narrow, so it needn't be nearer the real one than the gap without."], "values": {"filled_shells": {"La 5d": {"electrons_per_atom": 1.2, "centre_eV": -4.84, "lower_mark_eV": -8.1, "upper_mark_eV": -1.0}, "La 4f": {"electrons_per_atom": 0.2, "centre_eV": -4.14, "lower_mark_eV": -6.7, "upper_mark_eV": -0.7}, "Te 5s": {"electrons_per_atom": 1.7, "centre_eV": -9.99, "lower_mark_eV": -10.2, "upper_mark_eV": -9.5}, "Te 5p": {"electrons_per_atom": 4.6, "centre_eV": -1.48, "lower_mark_eV": -2.2, "upper_mark_eV": -0.5}, "F 2p": {"electrons_per_atom": 5.5, "centre_eV": -5.83, "lower_mark_eV": -6.9, "upper_mark_eV": -5.0}}, "shares_within_0.3_eV_of_the_valence_band_top_percent": {"Te 5p": 78, "La 5d": 13, "La 4f": 5, "F 2p": 3, "the rest": 1}, "shares_within_0.3_eV_of_the_conduction_band_bottom_percent": {"La 4f": 94, "La 5d": 4, "F 2p": 1, "the rest": 1}, "shares_of_the_highest_filled_state_percent": {"Te 5p": 79, "La 5d": 11, "La 4f": 6, "F 2p": 3, "the rest": 1}, "shares_of_the_lowest_empty_state_percent": {"La 4f": 66, "La 5d": 27, "F 2p": 1, "the rest": 5}}, "structure": {"cell": {"a": 4.229, "c": 24.536}, "sites": [["La", "6c", 0, 0, 0.2384], ["Te", "3a", 0, 0, 0], ["F", "6c", 0, 0, 0.1396], ["F", "6c", 0, 0, 0.4356]], "relaxed_in": "r²SCAN", "starting_structure": "a calculated one from the Alexandria database"}, "ground_state": {"method": "r²SCAN", "program": "our DFT code", "energy_above_hull_meV_per_atom": 0, "magnetic_order": "none"}, "run_times": {"this_property": ["Our DFT code, r²SCAN single point with density of states (7 atoms, 7×7×7 k-mesh, 15×15×15 k-mesh for the density of states): 14 s on 16 vCPUs (AMD EPYC)."]}}